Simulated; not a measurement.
{"formula": "SrPt2As2", "space_group": "P2_1/c", "property": "electric field gradients and quadrupole couplings", "method": {"name": "r²SCAN", "program": "dft", "known_error": "In our tests on 74 crystals, 83 quadrupole couplings of various elements lay typically 10% from the measured ones, and within 25% four times in five, though small ones can be far off."}, "notes": ["The gradients are for atoms at rest. Vzz is the tensor's principal value of largest size. A coupling is the size of eQVzz/h, for the isotope's tabulated quadrupole moment Q (Stone, IAEA, INDC(NDS)-0833, 2021). A site's number counts its element's sites in the structure's order.", "Spin–orbit coupling is left out, which can move the gradients at and beside Pt. In our tests it moved some heavy elements' by next to nothing, and Bi's in Bi₂Se₃ by over half."], "caution": "Some of these results are doubtful; see the notes after them.", "values": {"sites": {"Sr": {"Vzz_1e21_V_per_m2": -1.92, "asymmetry": 0.18, "isotope": "87Sr", "quadrupole_coupling_size_MHz": 14.1, "highest_NQR_line_MHz": 2.35}, "Pt1": {"Vzz_1e21_V_per_m2": null}, "Pt2": {"Vzz_1e21_V_per_m2": null}, "As1": {"Vzz_1e21_V_per_m2": -8.94, "asymmetry": 0.33, "Vzz_axis": "at 56° to its shortest bond (to Pt)", "isotope": "75As", "quadrupole_coupling_size_MHz": 67.2, "highest_NQR_line_MHz": 34.2}, "As2": {"Vzz_1e21_V_per_m2": -2.99, "asymmetry": 0.31, "Vzz_axis": "at 30° to its shortest bond (to Pt)", "isotope": "75As", "quadrupole_coupling_size_MHz": 22.5, "highest_NQR_line_MHz": 11.4}}}, "structure": {"cell": {"a": 9.931, "b": 4.529, "c": 8.904, "beta": 90.67}, "sites": [["Sr", "4e", 0.2468, 0.2378, 0.1269], ["Pt", "4e", 0.1186, 0.7469, 0.374], ["Pt", "4e", 0.4982, 0.6673, 0.1423], ["As", "4e", -0.0013, 0.7446, 0.1232], ["As", "4e", 0.3718, 0.7009, 0.3868]], "relaxed_in": "r²SCAN", "starting_structure": "a calculated one from the Materials Project"}, "ground_state": {"method": "r²SCAN", "program": "dft", "energy_above_hull_meV_per_atom": 65, "magnetic_order": "none"}, "notes_on_the_results": {"notes": ["In 10²¹ V/m², Vzz comes out as +3.41 (asymmetry 0.59) at Pt1 and +3.12 (asymmetry 0.49) at Pt2. That isn't given as a value, since it's what is left of large parts that cancel, on which our codes have disagreed.", "By Löwdin's projections, As1's p orbital along the axis of Vzz holds 1.27 electrons, and the two across it 1.11 each on average; As2's p orbital along the axis of Vzz holds 1.21 electrons, and the two across it 1.19 each on average. These counts move charge from anions to cations, so they compare only between sites with like neighbours, and to about 0.03 electron. In our tests an imbalance of under 0.2 electron followed the gradient poorly.", "At Sr, a coarser mesh of k-points may change the gradient by up to a quarter, or by 0.04 × 10²¹ V/m² where it is small."]}, "run_times": {"this_property": ["r²SCAN single point with electric field gradients, 2 runs (20 atoms): 35 s (216 k-points) and 50 s (480 k-points) on 16 vCPUs (AMD EPYC).", "r²SCAN single point (20 atoms, 216 k-points): 41 s on 16 vCPUs (AMD EPYC).", "Together these used 34 vCPU-minutes."]}}